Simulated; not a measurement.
{"material": "rutile TiO₂ with 1 Mg for Ti and 1 W for Ti in 8 formula units, in the lowest arrangement found, stress-free", "wanted": "its permittivity, soft modes and gap, as a capacitor's dielectric", "series": ["rutile TiO₂ with 1 Mg for Ti in 8 formula units, made neutral, in the lowest arrangement found, stress-free: what makes it neutral changes", "rutile TiO₂ with n times 1 Mg for Ti and 1 W for Ti, in the lowest arrangement found, stress-free: the share changes", "rutile TiO₂ with 1 M for Ti and 1 W for Ti in 8 formula units, in the lowest arrangement found, stress-free: M changes"], "method": "Plane-wave PAW DFT in VASP 6.6.1 (a patched build, r10), at 0 K and without spin, in a neutral periodic cell, Ti₆MgWO₁₆. It has a cutoff of 600 eV, mostly the GW potentials, a correction for Pulay stress, and 16 k-points, moved a quarter of a step off Γ. The learned potential PET-MAD relaxed all 4 distinct arrangements of the added and missing atoms. It then searched for distortions from 37 shaken starts, and PBEsol relaxed its lowest 3 minima and went on from the lowest. Each functional relaxed the atoms and the lattice itself, and went on downhill wherever a vibration at Γ was unstable, alone or with a strain, whose stiffness was taken from the learned potential. So only distortions with this cell's period were tried. Force constants are by central differences: along all 69 directions in PBEsol, and along the soft and polar ones (11 in r²SCAN+rVV10 and 17 in the LDA) in the others, with PBEsol's between the rest. Optical permittivities and Born charges are by perturbation theory, which VASP doesn't have for meta-GGAs. So each permittivity that is labelled r²SCAN+rVV10 has that functional's structure and forces, but PBEsol's optical part and Born charges on that structure. For fields of 1 MV/cm, the atoms are relaxed at fixed strain under the field's forces on their zero-field Born charges, with the symmetry that the field leaves. Gaps are on a finer mesh through Γ. A hybrid's is for the r²SCAN+rVV10 structure, as PBEsol's gap there plus the hybrid's change from it on a coarse mesh. The dielectric-dependent hybrid is PBE0 with its share of exact exchange set to 1 over PBEsol's mean optical permittivity there.", "definitions": "Permittivities are relative and at fixed strain, for one domain with classical ions at 0 K, and have no part from moving walls, hopping defects or carriers. a, b and c are the conventional axes of the ideal rutile structure, as this cell deforms them. Where it shears them, values along a, b and c are along the three perpendicular directions that lie nearest to them. A mean is a third of the trace. A numerical range is for every force constant being 0.1 eV/Å² stiffer or softer, and a permittivity is given as over a value where a direction that carries a dipole is too flat to resolve. The permittivity between two fields is the change in electric displacement over the change in field, each applied to the relaxed cell. An axis's soft mode is the lowest transverse vibration that gives at least a tenth of the ions' permittivity along it, or else the one that gives most. Where several give about a tenth, a slight change in the forces can change which that is. A negative frequency is an imaginary one. A polar distortion is one that allows a polarisation which the ions on their ideal sites wouldn't, and may be only a dopant's off-centring. Shifts are from the nearest ideal sites, less the anions' mean shift. Their polarisation has no part from the electrons, and includes that of the atoms that move around a dopant or vacancy, which isn't ferroelectricity. Space groups hold within 0.012 Å, and coordinations are Hoppe's effective ones. A cell's framework is the bonds of the cations on Ti's sites, up to 1.3 times each one's mean length. The cell counts as its phase while it keeps most of the ideal framework's bonds, gains few others, and keeps roughly its shape, so it may be tilted, distorted, or rebuilt around a dopant.", "known_errors": ["Against measurements, where the first method is judged by marks that were set beforehand. In these checks alone, a cell with any polar distortion counts as having a 1/ε of 0, since none of the measured crystals is ferroelectric.", "1/ε of rutile, anatase, SnO₂ and GeO₂ at room temperature, in r²SCAN+rVV10, PBEsol and the LDA: 7 values are off by a mean 27%, 31% and 21%, or with signs −23%, −31% and −19% (mark 20%). That misses.", "1/ε of rutile, titanates and BaZrO₃ under 50 K, in r²SCAN+rVV10, PBEsol and the LDA: 6 values are off by a mean 32%, 49% and 31%, or with signs −27%, −49% and −2.7% (mark 20%). That misses.", "1/ε between undoped oxides or their axes, in r²SCAN+rVV10, PBEsol and the LDA: 20 changes are off by 23%, 24% and 26% of their mean size (mark 50%); the sign is right in 20, 20 and 20 of 20 (mark 80%). That passes. Scored again afterwards, with each polar cell's own permittivity: 20 changes are off by 24%, 26% and 26% of their mean size; the sign is right in 20, 19 and 20 of 20.", "1/ε with doping or alloying, in rutile, perovskites and MgO, where Al in rutile has only a sign, in r²SCAN+rVV10, PBEsol and the LDA: 7 changes are off by 132%, 122% and 136% of their mean size (mark 50%); the sign is right in 8, 5 and 7 of 10 (mark 80%). That misses. Scored again afterwards, with each polar cell's own permittivity: 7 changes are off by 62%, 72% and 63% of their mean size; the sign is right in 8, 6 and 7 of 10.", "SrTiO₃'s permittivity between ±1 MV/cm at room temperature, from a fit that is probably extrapolated, and which of two directions in rutile a field lowers more, in r²SCAN+rVV10, PBEsol and the LDA: 1 value is off by 39%, 54% and 17%, or with signs 39%, 54% and 17% (mark 30%); the sign is right in 1, 1 and 1 of 1 (mark 100%). That misses.", "Undoped oxides' soft modes at room temperature, in r²SCAN+rVV10, PBEsol and the LDA: 11 values are off by a mean 17%, 27% and 15%, or with signs −14%, −27% and −9% (mark 15%). That misses.", "Undoped oxides' lattice constants at room temperature, in r²SCAN+rVV10, PBEsol and the LDA: 12 values are off by a mean 0.2%, 0.3% and 1.2%, or with signs −0.2%, −0.3% and −1.2% (mark 0.5%). That passes.", "Undoped oxides' optical permittivity, which for the first method is PBEsol's on its structure, in r²SCAN+rVV10, PBEsol and the LDA: 7 values are off by a mean 15%, 16% and 15%, or with signs 15%, 16% and 15% (mark 10%). That misses.", "Undoped oxides' gaps, mostly optical ones, in HSE06, the dielectric-dependent hybrid, r²SCAN+rVV10, PBEsol and the LDA: 18 values are off by a mean 8%, 6%, 29%, 42% and 40%, or with signs −2.6%, 3.0%, −29%, −42% and −40% (mark 10%); 11 changes are off by 38%, 20%, 38%, 48% and 43% of their mean size (mark 50%); the sign is right in 10, 11, 10, 9 and 10 of 11 (mark 80%). That passes.", "Undoped rutile TiO₂ is much too soft here. Its permittivity in r²SCAN+rVV10 is about 270 along a and 440 along c, against a measured 90 and 167 at room temperature, and 115 and 251 at 4 K (Samara and Peercy). So it probably turns polar too readily with strain or dopants. In PBEsol even the stress-free crystal distorts, by its vibration at (½, ½, ¼), which the real one doesn't.", "A ferroelectric cell's permittivity is that of one frozen domain. So a dopant or strain that makes it more polar can lower it here, and yet raise it at room temperature, by bringing the Curie point nearer. No such permittivity has a check against measurements.", "A finer k-mesh moved a soft mode's force constant by up to 0.1 eV/Å² in rutile, anatase and SrTiO₃, which is about 3% of a permittivity of 100, and 30% of one of 1,000. Equivalent axes can differ by as much. Four cases were repeated whole on finer meshes, which moved their gaps by under 1%.", "In the first 63 repeats in Quantum ESPRESSO, with other potentials, PBEsol's 1/ε differed by a median 3%. Soft crystals differed more: KTaO₃'s permittivity was about 330 here and 2,500 there, and BaO's 109 and 75.", "A doped cell is one arrangement, and not an average over them. So the arrangement, and the cell's shape, can decide the sign of a change, and of a trend with the share.", "The learned potential slightly favours polar forms. Of the first 135 cells that were searched again from another seed, two ended lower, by 1 and 4 meV per formula unit. "], "doubts": ["Some of these results are doubtful; see the notes after them."], "static_permittivity_along_a_b_c": {"r²SCAN+rVV10": [103, 89.5, 77.6], "PBEsol": [106, 91.2, 96.3], "LDA": [338, 282, 81.4]}, "mean_static_permittivity": {"r²SCAN+rVV10": 89.9, "PBEsol": 97.8, "LDA": 234}, "principal_static_permittivities": {"r²SCAN+rVV10": [76.6, 89.5, 103], "PBEsol": [79.8, 92.8, 121], "LDA": [80.6, 113, 510]}, "optical_permittivity_along_a_b_c": {"PBEsol on the r²SCAN+rVV10 structure": [6.6, 6.59, 7.18], "PBEsol": [6.55, 6.53, 7.17], "LDA": [6.8, 6.79, 7.36]}, "along a (the most polarisable axis in PBEsol)": {"static_permittivity's_numerical_range": {"r²SCAN+rVV10": [97.6, 108], "PBEsol": [101, 111], "LDA": [201, "no upper bound"]}, "permittivity_between_fields_of_±1_MV_per_cm": {"r²SCAN+rVV10": 150, "PBEsol": 146, "LDA": 165}, "polarisation_gained_in_each_field_uC_per_cm2": {"r²SCAN+rVV10": [9.07, 17.26], "PBEsol": [16.08, 9.6], "LDA": [11.54, 17.58]}, "energy_stored_in_each_field_J_per_cm3": {"r²SCAN+rVV10": [4.62, 3.67], "PBEsol": [4.4, 4.91], "LDA": [4.23, 4.24]}}, "soft_mode_along_a_b_c_per_cm": {"r²SCAN+rVV10": [58, 93, 119], "PBEsol": [92, 92, 112], "LDA": [17, 17, 120]}, "its_share_of_the_ions'_permittivity": {"r²SCAN+rVV10": [0.11, 0.11, 0.26], "PBEsol": [0.17, 0.14, 0.42], "LDA": [0.69, 0.62, 0.16]}, "the_cell's_lowest_and_highest_optical_vibration_per_cm": {"PBEsol": [55, 874]}, "gap_eV": {"r²SCAN+rVV10": 2.33, "PBEsol": 1.97, "LDA": 1.89, "HSE06": 3.44, "dielectric-dependent hybrid": 3.27}, "dielectric-dependent_hybrid's_share_of_exact_exchange": 0.147, "space_group": {"r²SCAN+rVV10": "P1, with a polar distortion", "PBEsol": "P1, with a polar distortion", "LDA": "P1, with a polar distortion"}, "a_b_c_A": {"r²SCAN+rVV10": [4.611, 4.611, 2.974], "PBEsol": [4.623, 4.623, 2.966], "LDA": [4.579, 4.578, 2.943]}, "angles_deg": {"r²SCAN+rVV10": [90.1, 90.1, 89.7], "PBEsol": [90.1, 90.0, 89.8], "LDA": [90.0, 90.0, 89.8]}, "volume_per_formula_unit_A3": {"r²SCAN+rVV10": 31.61, "PBEsol": 31.7, "LDA": 30.84}, "mean_polar_shift_of_Ti_along_a_b_c_A": {"r²SCAN+rVV10": [0.007, -0.014, -0.062], "PBEsol": [0.011, -0.018, -0.069], "LDA": [0.007, -0.009, -0.063]}, "polarisation_of_the_ions'_shifts_by_formal_charges_uC_per_cm2": {"r²SCAN+rVV10": 10.9, "PBEsol": 12.5, "LDA": 10.0}, "what_explains_them_in_r²SCAN+rVV10": {"by_element": {"Ti": {"mean_bond_A": 1.942, "shortest_bond_A": 1.819, "coordination": 5.6, "largest_shift_A": 0.16, "mean_PBEsol_born_charge_along_a_b_c_e": [5.88, 5.9, 6.78]}, "W": {"mean_bond_A": 1.903, "shortest_bond_A": 1.822, "coordination": 5.7, "largest_shift_A": 0.12, "mean_PBEsol_born_charge_along_a_b_c_e": [8.58, 8.38, 7.54]}, "Mg": {"mean_bond_A": 2.051, "shortest_bond_A": 2.018, "coordination": 6.0, "largest_shift_A": 0.03, "mean_PBEsol_born_charge_along_a_b_c_e": [2.17, 2.21, 2.74]}, "O": {"largest_shift_A": 0.13, "mean_PBEsol_born_charge_along_a_b_c_e": [-2.88, -2.88, -3.18]}}, "framework's_bonds": {"ideal": 48, "lost": 0, "new": 0}, "valence_edge": {"over_the_mean_potential_at_the_oxygen_cores_eV": 122.78, "elements'_shares": {"O": 0.98}}, "conduction_edge": {"over_the_mean_potential_at_the_oxygen_cores_eV": 125.1, "elements'_shares": {"Ti": 0.75, "W": 0.18, "O": 0.07}}}, "changes": {"from": "rutile TiO₂, stress-free", "1000 over the mean static permittivity": {"r²SCAN+rVV10": 8.0, "PBEsol": 8.1, "LDA": 0.2, "methods_agree_on_the_sign": "too close to tell"}, "the permittivity between fields of ±1 MV/cm along the most polarisable axis": {"r²SCAN+rVV10": -154.0, "PBEsol": -269.0, "LDA": -107.0, "methods_agree_on_the_sign": "yes"}, "the gap, in eV": {"r²SCAN+rVV10": 0.12, "PBEsol": 0.1, "LDA": 0.05, "HSE06": 0.04, "dielectric-dependent hybrid": 0.27, "methods_agree_on_the_sign": "yes"}}, "r²SCAN+rVV10_structure": {"cell_A": [[4.624, 4.623, -0.007], [4.599, -4.598, 0.001], [-4.608, -0.007, -5.944]], "fractional_positions": {"Ti": "0.3912 0.8776 0.7702; 0.1438 0.6430 0.2731; 0.2392 0.2534 0.5092; 0.0112 0.0150 0.0098; 0.7498 0.7523 0.4809; 0.4892 0.4907 0.0051", "W": "0.8578 0.3814 0.7461", "Mg": "0.6245 0.1219 0.2436", "O": "0.3746 0.1781 0.7484; 0.3739 0.5669 0.7477; 0.0530 0.7477 0.4945; 0.4470 0.7487 0.4963; 0.1264 0.3212 0.2518; 0.1249 0.9297 0.2485; 0.1903 0.4945 0.9946; 0.8746 0.0740 0.7466; 0.8749 0.6695 0.7473; 0.5589 0.2559 0.5170; 0.9571 0.2568 0.5199; 0.6253 0.4352 0.2496; 0.2882 0.9908 0.9817; 0.6976 0.9898 0.9810; 0.6238 0.8121 0.2446; 0.8028 0.4938 0.9924"}}, "notes_on_the_results": {"doubts": ["In the LDA a vibration that carries a dipole is so soft that the static permittivity along a (the most polarisable axis in PBEsol) is uncertain by more than 20%.", "In r²SCAN+rVV10, PBEsol and the LDA a field of 1 MV/cm seems to switch the cell to another polarisation or form, which may even lie slightly lower, so the permittivity between the fields includes that jump, and may not be reversible.", "In r²SCAN+rVV10, PBEsol and the LDA the cell is polar, so its permittivity may be a frozen ferroelectric's, and far from that at room temperature."]}, "run_times": ["a search with the learned potential PET-MAD, 3 runs (24 atoms): 105 to 147 s each on 16 vCPUs (AMD EPYC).", "PBEsol relaxation in VASP, 10 runs (24 atoms): 76 to 721 s each on 16 vCPUs (AMD EPYC, Intel Xeon).", "PBEsol forces on displaced atoms in VASP, 13 runs (24 atoms): 683 to 1,328 s each on 16 vCPUs (AMD EPYC, Intel Xeon).", "r²SCAN+rVV10 relaxation in VASP, 4 runs (24 atoms): 391 to 1,868 s each on 16 vCPUs (AMD EPYC, Intel Xeon).", "PBEsol permittivity and Born charges by perturbation theory in VASP, 3 runs (24 atoms): 737 to 1,537 s each on 16 vCPUs (AMD EPYC, Intel Xeon).", "r²SCAN+rVV10 forces on displaced atoms in VASP, 8 runs (24 atoms): 584 to 2,323 s each on 16 vCPUs (AMD EPYC, Intel Xeon).", "r²SCAN+rVV10 relaxation under constant forces in VASP, 6 runs (24 atoms): 630 to 2,159 s each on 16 vCPUs (AMD EPYC, Intel Xeon).", "r²SCAN+rVV10 levels on a fine mesh in VASP (24 atoms): 586 s on 16 vCPUs (AMD EPYC).", "PBEsol relaxation under constant forces in VASP, 2 runs (24 atoms): 477 to 1,020 s each on 16 vCPUs (AMD EPYC).", "PBEsol levels on a fine mesh in VASP, 4 runs (24 atoms): 233 to 401 s each on 16 vCPUs (AMD EPYC, Intel Xeon).", "LDA relaxation in VASP, 3 runs (24 atoms): 83 to 643 s each on 16 vCPUs (AMD EPYC, Intel Xeon).", "LDA forces on displaced atoms in VASP, 5 runs (24 atoms): 105 to 800 s each on 16 vCPUs (AMD EPYC, Intel Xeon).", "LDA permittivity and Born charges by perturbation theory in VASP (24 atoms): 960 s on 16 vCPUs (AMD EPYC).", "LDA relaxation under constant forces in VASP, 2 runs (24 atoms): 366 to 658 s each on 16 vCPUs (AMD EPYC, Intel Xeon).", "LDA levels on a fine mesh in VASP (24 atoms): 219 s on 16 vCPUs (AMD EPYC).", "HSE06 single point in VASP, 3 runs (24 atoms): 769 to 1,040 s each on 32 vCPUs (AMD EPYC, Intel Xeon).", "dielectric-dependent hybrid single point in VASP (24 atoms): 343 s on 32 vCPUs (Intel Xeon).", "a search with the learned potential PET-MAD (24 atoms): 70 s on 32 vCPUs (Intel Xeon)."]}